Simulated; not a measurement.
{"formula": "MnS2", "space_group": "P-3m1", "property": "band gap", "method": {"name": "HSE06, without phonons or spin–orbit coupling", "program": "dft", "known_error": "In our tests on 44 magnetic insulators of 3d metals, HSE06 missed the measured gap, mostly an edge of absorption, by 0.7 eV on average, and was usually too wide."}, "notes": ["Whether the gap is direct is judged in the zone of the magnetic cell, which is 4 times as large as the crystal's primitive cell and folds its bands.", "HSE06 can hold up moments and open a false gap in a compound that is really a metal, as many with one d electron or a mixed valence are.", "The remaining notes are on the crystal's structure and ground state.", "A non-collinear magnetic order, of which none was calculated, may be lower.", "r²SCAN+rVV10 can choose the wrong magnetic order, or give one to a crystal that really has none."], "caution": "The crystal's structure or ground state is in some doubt; see the notes after the results.", "values": {"band_gap_eV": 0.82, "gap_type": "indirect", "least_direct_gap_eV": 1.03}, "measured": ["Measured on MnS2 (Pa-3): band gap 2.0 eV (approximate value quoted from Zhou et al.)."], "structure": {"cell": {"a": 3.334, "c": 5.682}, "sites": [["Mn", "1a", 0, 0, 0], ["S", "2d", "1/3", "2/3", 0.2323]], "relaxed_in": "r²SCAN+rVV10", "starting_structure": "a calculated one from the Open Quantum Materials Database"}, "ground_state": {"method": "r²SCAN+rVV10", "program": "dft", "energy_above_hull_meV_per_atom": 0, "band_gap_eV": 0.53, "magnetic_order": "antiferromagnetic", "kind_of_order_is_decided_in_this_method": false}, "notes_on_the_results": {"notes": ["The remaining notes are on the crystal's structure and ground state.", "In its magnetic order, a distortion strains the crystal by up to 0.5% and shifts atoms by up to 0.02 Å, which is averaged out in the structure that is given."]}, "run_times": {"this_property": ["HSE06 single point with band energies, 2 runs (12 atoms, 36 k-points, bands at 13 k-points, spin-polarised): 50 to 53 s each on 16 vCPUs (AMD EPYC).", "PBEsol+U single point, 6 runs (12 atoms, 12 k-points, spin-polarised): 6 to 7 s each on 4 vCPUs (AMD EPYC), summing to 39 s.", "PBEsol+U search for the lowest filling of the orbitals (12 atoms, 12 k-points, spin-polarised, light settings): 11 s on 4 vCPUs (AMD EPYC).", "Together these used 31 vCPU-minutes."]}}